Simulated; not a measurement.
{"film": "amorphous In–Ga–Zn oxide (In:Ga:Zn = 1:3:2)", "defect": "one added H", "method": "Plane-wave PAW DFT in VASP 6.6.1, with the potentials In_d, Ga_d_GW, Zn, O and H, at 450 eV, in a periodic amorphous cell of about 72 metal atoms, made self-consistent at the one k-point (¼, ¼, ¼). Each run begins with a rough one in PBEsol, which in a charged cell gives a BRMIX warning, as it starts from neutral atoms. Every run is a single point at a structure that r²SCAN relaxed in our DFT code, in a cell that a learned potential had quenched. A defect's structure is a minimum from a search about one site. It needn't be the lowest there, nor its charge the stable one. The cell has one defect for about 100 O, and a uniform background cancels any charge. Its O are matched to the perfect film's by the least movement, which also names any vacant site, and a distance from the defect is from the nearest of that site and its H. r²SCAN and LAK are meta-GGAs, and HSE06 is a screened hybrid. A hyperfine coupling, as ESR or ENDOR sees it, is between the cell's one unpaired electron and a nucleus, with the atoms at rest, scalar relativity and no spin–orbit coupling. It has an isotropic (Fermi contact) part and a dipolar one, and its principal values include both. The core's polarisation is included for O, and left out for the metals. The nuclear g-factors are 5.586 for ¹H, −0.758 for ¹⁷O, 1.231 for ¹¹⁵In, 1.344 for ⁶⁹Ga and 0.350 for ⁶⁷Zn, from PySCF's table. An atom's spin is that within its own sphere, so the atoms' spins add up to less than one, and H's small sphere holds only about 37% of a neutral H atom's. The spread is the share of the atoms over which the spin lies, by the participation ratio of their spins' sizes. The pattern's standard deviation is that in field of all the ESR lines together, resolved splittings included, from the couplings of all the cell's In, Ga and H, taken as those isotopes, over all directions, at a g of 2 and in a much greater field. It isn't one line's width, and where one nucleus gives most of it, ESR may see separate lines. In, Ga and Zn count as bonded to O within 2.65, 2.35 and 2.5 Å, and to H within 2.45, 2.2 and 2.25, and H to O within 1.3.", "film's_making": "The film is modelled by 8 cubic, periodic and stoichiometric cells of 168 atoms, with no surface and no hydrogen of their own. A learned potential cooled each from a melt, at 10 K/ps from 1,900 to 700 K, at no pressure. r²SCAN relaxed the cells to zero pressure, though a cube keeps a shear stress of about 1 GPa, and aged them: it put a vacancy (neutral, and +2) or a proton at each O, or a hydride beside each metal atom, relaxed, undid that and relaxed again, and kept any form that was over 0.04 eV lower with no O–O or metal–metal bond. A wider search can still find lower ones. A sputtered or ALD film isn't made so, and its structure may differ.", "known_errors": "Such a form is almost never the stable one, and many sites have none. Of about 2,100, 99% lay over the mean of the two neighbouring charges in HSE06, and a neutral H atom by 1.7 to 3.2 eV. In eight small radicals in r²SCAN, each element's largest principal values were on average within 3% of those of PySCF with all electrons. In another, whose spin lies in a p orbital of O, r²SCAN's isotropic part there was 50% too large, and HSE06's 4%. At a Zn with spin in its d shell, the core's term that is left out can exceed the isotropic coupling. In six defects' cells in r²SCAN, four k-points moved the largest isotropic coupling by at most 3%, though in three the gap closed, so a larger cell, which wasn't tried, might not hold the electron so. LAK's and HSE06's values are at r²SCAN's structure, and would differ at their own. No second code has repeated a film.", "lab_check": "Against the largest principal values at ten nuclei, of interstitial Zn in ZnSe, H in CaF₂, muonium in MgO and the radicals ZnH, GaO and InO, HSE06's median miss was 5%, with eight within 30%, which passes our bars of 15% and three quarters. r²SCAN's was 5%, and LAK's 6%. But the only Ga and In among them, in GaO and InO, were 46 and 68% too small in HSE06, 30 and 44% in r²SCAN, and 10 and 12% in LAK. We found no measured coupling of a vacancy, or in a film.", "series": "Hyperfine couplings: added H atoms in amorphous In–Ga–Zn oxide (In:Ga:Zn = 1:3:2)", "cell": {"name": "cell 4, site 126", "atoms_with_no_defect": "In12 Ga36 Zn24 O96", "side_Å": 12.92, "film's_density_g/cm³": 5.48}, "charge": "0", "hydrogen_is": "H on metal", "about_this_form": ["This form is a minimum in r²SCAN, but not in HSE06. Relaxing it in HSE06 in our DFT code led to another structure, with a move of 1.5 Å and a formation energy about 1.9 eV lower, whose highest electron lies in the conduction band. All values here, HSE06's included, are at r²SCAN's structure."], "electrons": "one fewer than O²⁻, OH⁻, H⁻ and H₂ need, as with a neutral H atom or a hole on O", "energy_over_the_mean_of_the_two_neighbouring_charges'_forms_(at_−1,_the_one_that_was_searched_as_H⁻_on_metal)_in_HSE06_in_dft,_which_is_positive_if_this_form_is_never_the_stable_one_eV": 3.16, "spin's_spread": {"r²SCAN": 0.08, "LAK": 0.08, "HSE06": 0.052}, "atom_with_the_most_spin_in_its_sphere": {"r²SCAN": "O 76", "LAK": "O 76", "HSE06": "O 76"}, "nuclei,_which_are_any_H_and_the_atoms_with_the_most_spin_or_contact_density": [{"nucleus": "¹H of atom 168", "neighbours_(and_how_many_O_each_metal_has)": "Zn at 1.62 Å (3 O), In at 2.17 Å (4 O); nearest O at 2.25 and 2.39 Å", "spin_in_s,_p_and_d": {"r²SCAN": "0.066 0.000 0.000", "LAK": "0.061 0.000 0.000", "HSE06": "0.097 0.000 0.000"}, "isotropic_coupling_MHz": {"HSE06": 367}, "principal_values_MHz": {"HSE06": [366, 367, 368]}}, {"nucleus": "¹⁷O of atom 76", "neighbours_(and_how_many_O_each_metal_has)": "Zn at 1.90 Å (4 O), Zn at 1.90 Å (5 O), Zn at 1.98 Å (4 O), Ga at 2.26 Å (5 O)", "from_the_defect_Å": 3.98, "in_the_perfect_film": "Zn at 1.89 Å (4 O), Zn at 1.92 Å (4 O), Zn at 2.03 Å (4 O), Ga at 2.07 Å (5 O)", "moved_from_there_Å": 0.2, "spin_in_s,_p_and_d": {"r²SCAN": "0.003 0.159 0.000", "LAK": "0.004 0.167 0.000", "HSE06": "0.004 0.207 0.000"}, "isotropic_coupling_MHz": {"HSE06": -14.4}, "principal_values_MHz": {"HSE06": [24.5, 24.8, -92.6]}}, {"nucleus": "¹⁷O of atom 126", "neighbours_(and_how_many_O_each_metal_has)": "Ga at 1.84 Å (4 O), Ga at 1.88 Å (4 O), Zn at 1.96 Å (5 O); H at 2.25 Å", "from_the_defect_Å": 2.25, "in_the_perfect_film": "Ga at 1.86 Å (4 O), Zn at 2.00 Å (4 O), Zn at 2.13 Å (4 O), In at 2.27 Å (5 O)", "moved_from_there_Å": 1.17, "spin_in_s,_p_and_d": {"r²SCAN": "0.002 0.108 0.000", "LAK": "0.002 0.107 0.000", "HSE06": "0.002 0.169 0.000"}, "isotropic_coupling_MHz": {"HSE06": -4.7}, "principal_values_MHz": {"HSE06": [28.2, 28.4, -70.6]}}, {"nucleus": "⁶⁷Zn of atom 64", "neighbours": "O at 1.90, 1.96, 2.02, 2.10 and 2.13 Å; nearest metal Ga at 2.73 Å", "from_the_defect_Å": 3.67, "in_the_perfect_film": "O at 1.89, 1.97, 2.13 and 2.14 Å; nearest metal Zn at 2.77 Å", "moved_from_there_Å": 0.53, "spin_in_s,_p_and_d": {"r²SCAN": "-0.007 0.000 0.071", "LAK": "-0.007 0.000 0.075", "HSE06": "-0.010 -0.001 0.058"}, "isotropic_coupling_MHz": {"HSE06": -45.6}, "principal_values_MHz": {"HSE06": [-33.0, -45.9, -58.1]}}, {"nucleus": "⁶⁷Zn of atom 67", "neighbours": "O at 1.90, 1.94 and 2.06 Å; H at 1.62 Å; nearest metal Ga at 2.99 Å", "from_the_defect_Å": 1.62, "in_the_perfect_film": "O at 1.92, 1.93, 2.00 and 2.06 Å; nearest metal Ga at 3.06 Å", "moved_from_there_Å": 0.17, "spin_in_s,_p_and_d": {"r²SCAN": "0.005 0.015 0.026", "LAK": "0.005 0.013 0.026", "HSE06": "0.007 0.021 0.026"}, "isotropic_coupling_MHz": {"HSE06": 24.9}, "principal_values_MHz": {"HSE06": [17.7, 18.5, 38.6]}}, {"nucleus": "⁶⁷Zn of atom 51", "neighbours": "O at 1.90, 1.96, 1.98 and 2.05 Å; nearest metal Zn at 2.84 Å", "from_the_defect_Å": 4.66, "in_the_perfect_film": "O at 1.92, 1.95, 2.00 and 2.18 Å; nearest metal Zn at 2.83 Å", "moved_from_there_Å": 0.34, "spin_in_s,_p_and_d": {"r²SCAN": "-0.004 -0.003 0.041", "LAK": "-0.004 -0.003 0.043", "HSE06": "-0.004 -0.003 0.021"}, "isotropic_coupling_MHz": {"HSE06": -15.5}, "principal_values_MHz": {"HSE06": [-11.0, -15.7, -19.8]}}, {"nucleus": "¹¹⁵In of atom 10", "neighbours": "O at 2.04, 2.08, 2.08 and 2.14 Å; H at 2.17 Å; nearest metal Ga at 3.10 Å", "from_the_defect_Å": 2.17, "in_the_perfect_film": "O at 2.04, 2.09, 2.09, 2.19 and 2.27 Å; nearest metal Ga at 3.10 Å", "moved_from_there_Å": 0.17, "spin_in_s,_p_and_d": {"r²SCAN": "-0.002 -0.002 0.001", "LAK": "-0.002 -0.002 0.001", "HSE06": "-0.003 -0.003 0.002"}, "isotropic_coupling_MHz": {"HSE06": -90.9}, "principal_values_MHz": {"HSE06": [-89.1, -91.3, -92.5]}}], "ESR_pattern's_standard_deviation_mT": {"whole": {"r²SCAN": 7.7, "LAK": 7.0, "HSE06": 11.6}, "without_the_nucleus_that_adds_most": {"r²SCAN": 5.0, "LAK": 4.7, "HSE06": 6.9}}, "run_times": ["r²SCAN single point with spin, and hyperfine couplings, in VASP (169 atoms): 2,998 s on 16 vCPUs (AMD EPYC).", "LAK single point with spin, and hyperfine couplings, in VASP (169 atoms): 1,606 s on 16 vCPUs (Intel Xeon).", "HSE06 single point with spin, and hyperfine couplings, in VASP (169 atoms): 4,622 s on 32 vCPUs (AMD EPYC)."]}